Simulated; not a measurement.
{"formula": "CsRbAgCl4", "space_group": "Cmcm", "property": "electric field gradients and quadrupole couplings", "method": {"name": "r²SCAN+rVV10", "program": "dft", "known_error": "In our tests on 74 crystals, 83 quadrupole couplings of various elements lay typically 10% from the measured ones, and within 25% four times in five, though small ones can be far off."}, "notes": ["The gradients are for atoms at rest. Vzz is the tensor's principal value of largest size. A coupling is the size of eQVzz/h, for the isotope's tabulated quadrupole moment Q (Stone, IAEA, INDC(NDS)-0833, 2021). A site's number counts its element's sites in the structure's order."], "caution": "Some of these results are doubtful; see the notes after them.", "structure": {"cell": {"a": 7.136, "b": 16.66, "c": 7.125}, "sites": [["Cs", "4c", 0, 0.1048, 0.25], ["Rb", "4c", 0, 0.389, 0.25], ["Ag", "4c", 0, 0.7475, 0.25], ["Cl", "4c", 0, 0.5895, 0.25], ["Cl", "4c", 0, 0.9039, 0.25], ["Cl", "8d", 0.25, 0.25, 0]], "relaxed_in": "r²SCAN+rVV10", "starting_structure": "a calculated one from the Alexandria database"}, "values": {"sites": {"Cs": {"Vzz_1e21_V_per_m2": -0.21, "asymmetry": 0.04, "isotope": "133Cs", "quadrupole_coupling_size_MHz": 0.017, "highest_NQR_line_MHz": 0.004}, "Rb": {"Vzz_1e21_V_per_m2": -0.45, "asymmetry": 0.04, "isotope": "87Rb", "quadrupole_coupling_size_MHz": 1.46, "highest_NQR_line_MHz": 0.73}, "Ag": {"Vzz_1e21_V_per_m2": -5.55, "asymmetry": 0.01}, "Cl1": {"Vzz_1e21_V_per_m2": 10.0, "asymmetry": 0.12, "Vzz_axis": "along b (towards a neighbouring Ag)", "isotope": "35Cl", "quadrupole_coupling_size_MHz": 19.8, "highest_NQR_line_MHz": 9.92}, "Cl2": {"Vzz_1e21_V_per_m2": 10.1, "asymmetry": 0.12, "Vzz_axis": "along b (towards a neighbouring Ag)", "isotope": "35Cl", "quadrupole_coupling_size_MHz": 19.9, "highest_NQR_line_MHz": 9.98}, "Cl3": {"Vzz_1e21_V_per_m2": 20.6, "asymmetry": 0.06, "Vzz_axis": "towards a neighbouring Ag", "isotope": "35Cl", "quadrupole_coupling_size_MHz": 40.7, "highest_NQR_line_MHz": 20.4}}}, "ground_state": {"method": "r²SCAN+rVV10", "program": "dft", "energy_above_hull_meV_per_atom": 32, "magnetic_order": "none"}, "notes_on_the_results": {"notes": ["By Löwdin's projections, Cl1's p orbital along the axis of Vzz holds 1.78 electrons, and the two across it 1.91 each on average; Cl2's p orbital along the axis of Vzz holds 1.73 electrons, and the two across it 1.90 each on average; Cl3's p orbital along the axis of Vzz holds 1.65 electrons, and the two across it 1.92 each on average. These counts move charge from anions to cations, so they compare only between sites with like neighbours, and to about 0.03 electron. In our tests such counts followed large changes of a gradient, but not always those of about 10%.", "At Cs, Rb and Ag, a coarser mesh of k-points may change the gradient by up to a quarter, or by 0.04 × 10²¹ V/m² where it is small.", "The remaining notes are on the crystal's structure and ground state.", "By the formula's charges, there are holes on its Ag or its anions, which r²SCAN+rVV10 may spread too far. So the real crystal may have moments or a gap, as most other salts with such holes do in our calculations."]}, "run_times": {"this_property": ["r²SCAN+rVV10 single point with electric field gradients, 2 runs (14 atoms): 23 s (200 k-points) and 33 s (504 k-points) on 16 vCPUs (Intel Xeon).", "r²SCAN+rVV10 single point (14 atoms, 200 k-points): 24 s on 16 vCPUs (Intel Xeon).", "Together these used 21 vCPU-minutes."]}}